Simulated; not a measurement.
{"formula": "K6Ti2O7", "space_group": "P2_1/c", "property": "surface energy and band edges", "of": {"face": "(1 0 -2)", "termination": "KO, with K at 0.21 Å beneath it as cut"}, "method": {"name": "r²SCAN on a slab, with HSE06 for the band edges that are marked so", "program": "dft", "known_error": "In our tests on ten faces, ionisation energies were on average 0.4 eV off in HSE06 and 0.8 in r²SCAN, and up to 1.1 and 1.7 too low (MgO), and seven faces' affinities 0.3 and 0.4 eV off on average, and up to 0.9 and 1.2; the surface energy is untested."}, "notes": ["The band edges are the crystal's own, and leave out the face's states in the gap.", "The cut breaks 14.8 K–O (2.67 to 2.84 Å) bonds per nm², for the two new faces together.", "The slab is bare and stoichiometric. A learned potential (PET-OMat) chose its cut and starting positions, from which r²SCAN relaxed it, with its middle held. A reconstruction may have been missed.", "The remaining notes are on the crystal's structure and ground state.", "In a wide-gap oxide of Ti, V, Nb, Ta, Mo or W, the gap in r²SCAN is typically 0 to 15% below the measured edge of absorption, by our tests."], "values": {"surface_energy_J_per_m2": 0.36, "ionisation_energy_eV": 4.13, "electron_affinity_eV": 0.01, "ionisation_energy_hse06_eV": 4.84, "electron_affinity_hse06_eV": -0.19, "filled_surface_states_above_valence_top_eV": 0.16, "tensile_surface_stress_averaged_over_directions_N_per_m": 0.4, "outer_atoms_move_out_from_slab_middle_A": {"O": -0.03, "K": 0.02}}, "structure": {"cell": {"a": 6.552, "b": 9.267, "c": 11.287, "beta": 123.36}, "sites": [["K", "4e", 0.09, 0.2047, 0.2187], ["K", "4e", 0.2948, 0.526, 0.0455], ["K", "4e", 0.4428, 0.1562, 0.067], ["Ti", "4e", 0.1914, 0.6447, 0.6337], ["O", "2a", 0, 0, 0], ["O", "4e", 0.0013, 0.1986, 0.4275], ["O", "4e", 0.2618, 0.5969, 0.8065], ["O", "4e", 0.4655, 0.6745, 0.6356]], "relaxed_in": "r²SCAN", "starting_structure": "a calculated one from the Materials Project", "slab": {"atoms": 90, "thickness_A": 15.9, "surface_cell": {"a": 9.27, "b": 11.68, "gamma": 90.0}}}, "ground_state": {"method": "r²SCAN", "program": "dft", "energy_above_hull_meV_per_atom": 3, "magnetic_order": "none"}, "notes_on_the_results": {"notes": ["The remaining notes are on the crystal's structure and ground state.", "The crystal's relaxation began in space group Pc with 30 atoms in the primitive cell, and ended within 0.03 Å of the higher symmetry of space group P2_1/c."]}, "run_times": {"this_property": ["The learned potential PET-OMat, first guess at the structure, which DFT may not use (30 atoms): 14 s on 4 vCPUs (AMD EPYC).", "The learned potential PET-OMat, screening and relaxations of candidate slabs, 4 runs: from 5.3 min (at most 128 atoms, 1 face) to 12 min (at most 128 atoms, 14 faces) on 16 vCPUs, summing to 30 min.", "r²SCAN relaxation in a fixed cell, 6 runs (cell with vacuum): from 38 s (90 atoms, 4 k-points, 7 steps) to 1.8 min (90 atoms, 6 k-points, 8 steps) on 16 vCPUs, summing to 7.3 min.", "r²SCAN single point, 11 runs: from 13 s (30 atoms, 32 k-points) to 1.9 min (90 atoms, 8 k-points, cell with vacuum) on 16 vCPUs, summing to 7.5 min.", "r²SCAN single point with band energies, 3 runs (90 atoms, cell with vacuum): from 2.8 min (6 k-points, bands at 12 k-points) to 7.5 min (12 k-points, bands at 17 k-points) on 16 vCPUs (Intel Xeon), summing to 13 min.", "r²SCAN single point with band energies, 2 runs (30 atoms, bands at 1 k-point): 25 s (12 k-points) and 32 s (16 k-points) on 4 vCPUs (Intel Xeon).", "HSE06 single point with band energies (30 atoms, 12 k-points, bands at 1 k-point): 56 s on 16 vCPUs (Intel Xeon).", "HSE06 single point, 2 runs (60 atoms, 4 k-points, cell with vacuum): 2.8 to 3.1 min each on 16 vCPUs (Intel Xeon).", "Together these used 17 vCPU-hours.", "These runs were for 3 cuts of its faces together."]}}